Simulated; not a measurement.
{"formula": "Sr2Pd3Bi5", "space_group": "Cmc2_1", "property": "Bader charges", "method": {"name": "r²SCAN+rVV10, with Bader's analysis of the density", "program": "our DFT code", "known_error": "In our tests on over 100 crystals, our DFT code's and VASP's mean charges of an element differed by 0.01 e in the median, and by about 0.3 e at most, in perchlorates, where our DFT code's match a calculation with all the electrons."}, "notes": ["Sites are numbered by element in the order of the structure's list, and are given only where an element's atoms differ by 0.05 e or more.", "A Bader charge is not an oxidation state: in a salt it's usually smaller, and in an alloy it also counts how the atoms share the space.", "Our own script averages the atoms' charges, and gives any maximum of the density on a bond between two like atoms of a non-metal or metalloid to those atoms.", "Electrons between the atoms, as in an electride, count as an atom's unless the density has a maximum there.", "The values leave out spin–orbit coupling."], "values": {"mean_charges_e": {"Sr": 1.36, "Pd": -0.68, "Bi": -0.13}, "charges_of_unlike_sites_e": {"Pd1": -0.7, "Pd2": -0.58, "Pd3": -0.77, "Bi1": -0.24, "Bi2": 0.0, "Bi3": -0.11, "Bi4": 0.01, "Bi5": -0.33}, "mean_basin_volumes_Å3": {"Sr": 19.3, "Pd": 23.2, "Bi": 30.1}}, "structure": {"cell": {"a": 4.728, "b": 27.674, "c": 7.907}, "sites": [["Sr", "4a", 0, 0.0231, 0], ["Sr", "4a", 0, 0.3289, 0.0216], ["Pd", "4a", 0, 0.106, 0.7335], ["Pd", "4a", 0, 0.2726, 0.5275], ["Pd", "4a", 0, 0.4498, 0.7898], ["Bi", "4a", 0, 0.097, 0.3639], ["Bi", "4a", 0, 0.2053, 0.8163], ["Bi", "4a", 0, 0.2112, 0.2328], ["Bi", "4a", 0, 0.3799, 0.4972], ["Bi", "4a", 0, 0.4523, 0.1736]], "relaxed_in": "r²SCAN+rVV10", "starting_structure": "a calculated one from the Alexandria database"}, "ground_state": {"method": "r²SCAN+rVV10", "program": "our DFT code", "energy_above_hull_meV_per_atom": 39, "magnetic_order": "none"}, "run_times": {"this_property": ["Our DFT code, r²SCAN+rVV10 single point with Bader charges (20 atoms, 240 k-points): 2.0 min on 16 vCPUs (Intel Xeon)."]}}